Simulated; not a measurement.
{"formula": "Mg2InWO6", "space_group": "P1", "property": "infrared spectrum", "method": {"name": "r²SCAN+U (U = 3 eV on W), from the harmonic vibrations at Γ and the Born charges, with those charges from Berry phases, and with the electronic permittivity in HSE06", "program": "dft", "known_error": "In our tests of r²SCAN on 200 measured infrared and Raman lines of 41 crystals, half of the frequencies were within 1.6% and nine in ten within 7%, soft ones worst, but no intensity was compared with a measurement; none of those tests was on a magnet."}, "notes": ["In our tests HSE06's electronic permittivity was 5% below the measured one in MnO, and 7 to 25% below PBEsol+U's in four oxides.", "By symmetry, the optical modes are 27A, seen in both Raman and infrared spectra.", "Only a few kinds of bond are examined in naming a mode's motion, so it may also stretch others.", "The lines are at their harmonic, transverse frequencies. Stability away from Γ wasn't calculated. Intensities are areas, averaged over directions and for a mole of the formula as it's written. A relative one has the largest as 100. Only the main shares of the kinetic energy are given.", "The values leave out spin–orbit coupling.", "The remaining notes are on the crystal's structure and ground state.", "The gap in r²SCAN+U may be too narrow, but a U on Mo or W can also open a gap in a crystal that is really a metal.", "The magnetic orders were compared without spin–orbit coupling, which is strong on W, and can change which is lowest.", "r²SCAN+U can choose the wrong magnetic order, or give one to a crystal that really has none.", "A U can give moments to a compound with one d electron that really has none, as it does the metal SrVO₃, and VO₂, whose ions really pair."], "caution": "Some of these results are doubtful; see the notes after them.", "values": {"infrared_active_lines": 27, "strongest_line_cm-1": 463, "its_intensity_km_per_mol": 1172, "total_intensity_km_per_mol": 8784, "highest_polar_longitudinal_frequency_cm-1": 809, "lines": [{"frequency_cm-1": 158, "symmetry": "A", "relative_intensity": 10, "raman_active": true, "kinetic_energy": "In 60%, W 20%"}, {"frequency_cm-1": 185, "symmetry": "A", "relative_intensity": 10, "raman_active": true, "kinetic_energy": "In 58%, W 29%"}, {"frequency_cm-1": 191, "symmetry": "A", "relative_intensity": 3, "raman_active": true, "kinetic_energy": "In 55%, W 33%"}, {"frequency_cm-1": 222, "symmetry": "A", "relative_intensity": 46, "raman_active": true, "kinetic_energy": "O 43%, Mg 32%, W 19%"}, {"frequency_cm-1": 227, "symmetry": "A", "relative_intensity": 26, "raman_active": true, "kinetic_energy": "O 78%"}, {"frequency_cm-1": 240, "symmetry": "A", "relative_intensity": 32, "raman_active": true, "kinetic_energy": "O 68%, Mg 26%"}, {"frequency_cm-1": 275, "symmetry": "A", "relative_intensity": 4, "raman_active": true, "kinetic_energy": "O 60%, Mg 35%"}, {"frequency_cm-1": 282, "symmetry": "A", "relative_intensity": 4, "raman_active": true, "kinetic_energy": "Mg 52%, O 28%"}, {"frequency_cm-1": 286, "symmetry": "A", "relative_intensity": 5, "raman_active": true, "kinetic_energy": "O 66%, Mg 21%"}, {"frequency_cm-1": 308, "symmetry": "A", "relative_intensity": 27, "raman_active": true, "kinetic_energy": "O 50%, Mg 44%"}, {"frequency_cm-1": 312, "symmetry": "A", "relative_intensity": 43, "raman_active": true, "kinetic_energy": "O 60%, Mg 38%"}, {"frequency_cm-1": 351, "symmetry": "A", "relative_intensity": 2, "raman_active": true, "kinetic_energy": "Mg 53%, O 33%"}, {"frequency_cm-1": 358, "symmetry": "A", "relative_intensity": 19, "raman_active": true, "kinetic_energy": "Mg 60%, O 32%"}, {"frequency_cm-1": 362, "symmetry": "A", "relative_intensity": 39, "raman_active": true, "kinetic_energy": "O 56%, Mg 40%"}, {"frequency_cm-1": 381, "symmetry": "A", "relative_intensity": 20, "raman_active": true, "kinetic_energy": "Mg 48%, O 48%"}, {"frequency_cm-1": 406, "symmetry": "A", "relative_intensity": 22, "raman_active": true, "kinetic_energy": "O 77%, Mg 23%"}, {"frequency_cm-1": 410, "symmetry": "A", "relative_intensity": 9, "raman_active": true, "kinetic_energy": "O 87%"}, {"frequency_cm-1": 441, "symmetry": "A", "relative_intensity": 32, "raman_active": true, "kinetic_energy": "O 85%"}, {"frequency_cm-1": 463, "symmetry": "A", "relative_intensity": 100, "raman_active": true, "kinetic_energy": "O 82%, Mg 17%"}, {"frequency_cm-1": 476, "symmetry": "A", "relative_intensity": 86, "raman_active": true, "kinetic_energy": "O 83%, Mg 15%"}, {"frequency_cm-1": 521, "symmetry": "A", "relative_intensity": 52, "raman_active": true, "kinetic_energy": "O 92%"}, {"frequency_cm-1": 554, "symmetry": "A", "relative_intensity": 32, "raman_active": true, "kinetic_energy": "O 98%", "motion": "stretches W–O"}, {"frequency_cm-1": 567, "symmetry": "A", "relative_intensity": 25, "raman_active": true, "kinetic_energy": "O 98%", "motion": "stretches W–O"}, {"frequency_cm-1": 590, "symmetry": "A", "relative_intensity": 19, "raman_active": true, "kinetic_energy": "O 97%", "motion": "stretches W–O"}, {"frequency_cm-1": 607, "symmetry": "A", "relative_intensity": 16, "raman_active": true, "kinetic_energy": "O 96%"}, {"frequency_cm-1": 627, "symmetry": "A", "relative_intensity": 58, "raman_active": true, "kinetic_energy": "O 95%", "motion": "stretches W–O"}, {"frequency_cm-1": 771, "symmetry": "A", "relative_intensity": 7, "raman_active": true, "kinetic_energy": "O 99%", "motion": "stretches W–O"}]}, "structure": {"cell": {"a": 5.197, "b": 5.23, "c": 5.577, "alpha": 62.21, "beta": 62.53, "gamma": 60.97}, "sites": [["Mg", "1a", 0, 0, 0], ["Mg", "1a", 0.5013, 0.4847, 0.5068], ["In", "1a", 0.2922, 0.2778, 0.1439], ["W", "1a", 0.7945, 0.7934, 0.6183], ["O", "1a", 0.0532, 0.706, 0.8118], ["O", "1a", 0.1832, 0.5998, 0.3284], ["O", "1a", 0.4066, 0.0739, 0.8097], ["O", "1a", 0.6056, 0.8716, 0.3378], ["O", "1a", 0.6928, 0.4071, 0.8166], ["O", "1a", 0.8797, 0.1851, 0.3257]], "relaxed_in": "r²SCAN+U (U = 3 eV on W)", "starting_structure": "a calculated one from the Alexandria database"}, "ground_state": {"method": "r²SCAN+U", "program": "dft", "energy_above_hull_meV_per_atom": 60, "magnetic_order": "ferromagnetic"}, "notes_on_the_results": {"notes": ["The second strongest line, at 476 cm⁻¹, is 86% as strong as the strongest, so a small error could make them change places.", "The Born charges, as means over directions and each element's atoms, are 2.09 for Mg, 3.71 for In, 5.81 for W and −2.28 for O. A line's dipole needn't follow from the mean Born charges, since their principal values run from 1.57 to 2.42 for Mg and from −4.15 to −1.34 for O.", "The remaining notes are on the crystal's structure and ground state.", "The lowest calculated mixture of competing phases rests on the fitted energy of W, with which that metal's compounds are usually off by 0.1 eV for each of its atoms, and seldom by over 0.3. Alloys and other metal-rich compounds of W are left out in r²SCAN+U, and one of them might lower the mixture."]}, "run_times": {"this_property": ["r²SCAN+U finite-difference Γ-point phonons with their ground state (10 atoms, 150 k-points, spin-polarised): 6.4 min on 16 vCPUs (Intel Xeon).", "r²SCAN+U single point with Berry-phase polarisation, 61 runs (10 atoms, 6×6×6 k-mesh, spin-polarised): 10 to 45 s each on 16 vCPUs, summing to 21 min.", "HSE06 single point (10 atoms, 48 k-points, spin-polarised): 76 s on 16 vCPUs (AMD EPYC).", "HSE06 DFPT permittivity and Born charges with their ground state (10 atoms, 48 k-points, further k-points of its own for the field's response, spin-polarised): 5.9 min on 16 vCPUs (AMD EPYC).", "Together these used 9.1 vCPU-hours."]}}